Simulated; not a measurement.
{"formula": "Ca2Zr3O8", "space_group": "C2/m", "property": "infrared spectrum", "method": {"name": "r²SCAN, from the harmonic vibrations at Γ and the Born charges", "program": "dft", "known_error": "In our tests of r²SCAN on 200 measured infrared and Raman lines of 41 crystals, half of the frequencies were within 1.6% and nine in ten within 7%, soft ones worst, but no intensity was compared with a measurement."}, "notes": ["By symmetry, the optical modes are 10Ag + 8Bg, seen in Raman spectra alone; and 7Au + 11Bu, seen in infrared spectra alone.", "Only a few kinds of bond are examined in naming a mode's motion, so it may also stretch others.", "The lines are at their harmonic, transverse frequencies. Stability away from Γ wasn't calculated. Intensities are areas, averaged over directions and for a mole of the formula as it's written. A relative one has the largest as 100, and is null where symmetry forbids the line. Brackets give the direction of the field that is absorbed. Only the main shares of the kinetic energy are given.", "The remaining notes are on the crystal's structure and ground state.", "The gap in r²SCAN is typically 20 to 30% too narrow, by our tests."], "caution": "Some of these results are doubtful; see the notes after them.", "values": {"infrared_active_lines": 18, "strongest_line_cm-1": 256, "its_intensity_km_per_mol": 2424, "total_intensity_km_per_mol": 12680, "highest_polar_longitudinal_frequency_cm-1": 687, "lines": [{"frequency_cm-1": 109, "symmetry": "Bg", "relative_intensity": null, "raman_active": true, "kinetic_energy": "Zr 81%"}, {"frequency_cm-1": 129, "symmetry": "Bu (⊥ b)", "relative_intensity": 0, "raman_active": false, "kinetic_energy": "Zr 90%"}, {"frequency_cm-1": 167, "symmetry": "Au (∥ b)", "relative_intensity": 4, "raman_active": false, "kinetic_energy": "Zr 59%, Ca 35%"}, {"frequency_cm-1": 179, "symmetry": "Bg", "relative_intensity": null, "raman_active": true, "kinetic_energy": "Zr 70%, Ca 23%"}, {"frequency_cm-1": 187, "symmetry": "Ag", "relative_intensity": null, "raman_active": true, "kinetic_energy": "Ca 66%, O 32%"}, {"frequency_cm-1": 195, "symmetry": "Bu (⊥ b)", "relative_intensity": 3, "raman_active": false, "kinetic_energy": "Ca 73%, Zr 21%"}, {"frequency_cm-1": 207, "symmetry": "Ag", "relative_intensity": null, "raman_active": true, "kinetic_energy": "Ca 93%"}, {"frequency_cm-1": 220, "symmetry": "Bu (⊥ b)", "relative_intensity": 33, "raman_active": false, "kinetic_energy": "Ca 60%, O 32%"}, {"frequency_cm-1": 222, "symmetry": "Au (∥ b)", "relative_intensity": 13, "raman_active": false, "kinetic_energy": "Zr 49%, Ca 43%"}, {"frequency_cm-1": 229, "symmetry": "Ag", "relative_intensity": null, "raman_active": true, "kinetic_energy": "O 67%, Ca 33%"}, {"frequency_cm-1": 238, "symmetry": "Bg", "relative_intensity": null, "raman_active": true, "kinetic_energy": "O 67%, Ca 22%"}, {"frequency_cm-1": 256, "symmetry": "Bu (⊥ b)", "relative_intensity": 100, "raman_active": false, "kinetic_energy": "O 61%, Zr 27%"}, {"frequency_cm-1": 277, "symmetry": "Bg", "relative_intensity": null, "raman_active": true, "kinetic_energy": "O 41%, Ca 38%, Zr 22%"}, {"frequency_cm-1": 290, "symmetry": "Bu (⊥ b)", "relative_intensity": 27, "raman_active": false, "kinetic_energy": "O 70%, Zr 23%"}, {"frequency_cm-1": 292, "symmetry": "Au (∥ b)", "relative_intensity": 56, "raman_active": false, "kinetic_energy": "O 86%"}, {"frequency_cm-1": 306, "symmetry": "Au (∥ b)", "relative_intensity": 91, "raman_active": false, "kinetic_energy": "O 86%", "motion": "stretches Zr–O"}, {"frequency_cm-1": 316, "symmetry": "Bu (⊥ b)", "relative_intensity": 29, "raman_active": false, "kinetic_energy": "O 73%, Zr 20%"}, {"frequency_cm-1": 337, "symmetry": "Ag", "relative_intensity": null, "raman_active": true, "kinetic_energy": "Zr 59%, O 36%"}, {"frequency_cm-1": 366, "symmetry": "Bu (⊥ b)", "relative_intensity": 5, "raman_active": false, "kinetic_energy": "O 50%, Zr 48%"}, {"frequency_cm-1": 372, "symmetry": "Bg", "relative_intensity": null, "raman_active": true, "kinetic_energy": "O 95%", "motion": "stretches Zr–O"}, {"frequency_cm-1": 374, "symmetry": "Ag", "relative_intensity": null, "raman_active": true, "kinetic_energy": "O 76%, Zr 22%"}, {"frequency_cm-1": 418, "symmetry": "Bg", "relative_intensity": null, "raman_active": true, "kinetic_energy": "O 93%", "motion": "stretches Zr–O"}, {"frequency_cm-1": 423, "symmetry": "Au (∥ b)", "relative_intensity": 43, "raman_active": false, "kinetic_energy": "O 95%", "motion": "stretches Zr–O"}, {"frequency_cm-1": 434, "symmetry": "Ag", "relative_intensity": null, "raman_active": true, "kinetic_energy": "O 99%", "motion": "stretches Zr–O"}, {"frequency_cm-1": 447, "symmetry": "Bg", "relative_intensity": null, "raman_active": true, "kinetic_energy": "O 97%", "motion": "stretches Zr–O"}, {"frequency_cm-1": 447, "symmetry": "Bu (⊥ b)", "relative_intensity": 9, "raman_active": false, "kinetic_energy": "O 97%", "motion": "stretches Zr–O"}, {"frequency_cm-1": 456, "symmetry": "Bu (⊥ b)", "relative_intensity": 70, "raman_active": false, "kinetic_energy": "O 66%, Zr 31%", "motion": "stretches Zr–O"}, {"frequency_cm-1": 463, "symmetry": "Au (∥ b)", "relative_intensity": 0, "raman_active": false, "kinetic_energy": "O 94%", "motion": "stretches Zr–O"}, {"frequency_cm-1": 482, "symmetry": "Ag", "relative_intensity": null, "raman_active": true, "kinetic_energy": "O 95%", "motion": "stretches Zr–O"}, {"frequency_cm-1": 515, "symmetry": "Bu (⊥ b)", "relative_intensity": 9, "raman_active": false, "kinetic_energy": "O 88%", "motion": "stretches Zr–O"}, {"frequency_cm-1": 530, "symmetry": "Bg", "relative_intensity": null, "raman_active": true, "kinetic_energy": "O 95%", "motion": "stretches Zr–O"}, {"frequency_cm-1": 543, "symmetry": "Ag", "relative_intensity": null, "raman_active": true, "kinetic_energy": "O 96%", "motion": "stretches Zr–O"}, {"frequency_cm-1": 548, "symmetry": "Bu (⊥ b)", "relative_intensity": 28, "raman_active": false, "kinetic_energy": "O 94%", "motion": "stretches Zr–O"}, {"frequency_cm-1": 629, "symmetry": "Au (∥ b)", "relative_intensity": 3, "raman_active": false, "kinetic_energy": "O 98%", "motion": "stretches Zr–O"}, {"frequency_cm-1": 640, "symmetry": "Ag", "relative_intensity": null, "raman_active": true, "kinetic_energy": "O 98%", "motion": "stretches Zr–O"}, {"frequency_cm-1": 644, "symmetry": "Ag", "relative_intensity": null, "raman_active": true, "kinetic_energy": "O 100%", "motion": "stretches Zr–O"}]}, "structure": {"cell": {"a": 11.301, "b": 6.514, "c": 5.422, "beta": 111.2}, "sites": [["Ca", "4i", 0.2799, 0, 0.849], ["Zr", "2a", 0, 0, 0], ["Zr", "4h", 0, 0.2639, 0.5], ["O", "4i", 0.1017, 0, 0.4138], ["O", "4i", 0.3968, 0, 0.5687], ["O", "8j", 0.1109, 0.2185, 0.8974]], "relaxed_in": "r²SCAN", "starting_structure": "a calculated one from the Open Quantum Materials Database"}, "ground_state": {"method": "r²SCAN", "program": "dft", "energy_above_hull_meV_per_atom": 59, "magnetic_order": "none"}, "notes_on_the_results": {"notes": ["The second strongest line, at 306 cm⁻¹, is 91% as strong as the strongest, so a small error could make them change places.", "The Born charges, as means over directions and each element's atoms, are 2.52 for Ca, 4.77 for Zr and −2.42 for O. A line's dipole needn't follow from the mean Born charges, since their principal values run from 2.87 to 7.05 for Zr and from −3.49 to −1.15 for O.", "The remaining notes are on the crystal's structure and ground state.", "Learned potentials relaxed some other structures of this formula and put them higher, and DFT didn't calculate them, so one may still be lower."]}, "run_times": {"this_property": ["r²SCAN DFPT Γ-point phonons, permittivity and Born charges with their ground state (13 atoms, 60 k-points, further k-points of its own for the field's response): 16 s on 16 vCPUs (AMD EPYC)."]}}